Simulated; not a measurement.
{"material": "amorphous SiO₂/largely crystalline HfO₂ with an oxide layer of 75% B and 25% Ga", "family": "dipole layers between amorphous silica and largely crystalline hafnia", "design": {"dopant": "B", "codopant": "Ga", "share": 25}, "added_cations_1e14_per_cm2": {"B": 5.44, "Ga": 1.81}, "method": "Learned potentials made this structure. NEP89 quenched the two films, and PET-MAD relaxed them, and then, with every mass set to 25 u, melted the middle of the stack at 5000 K, held it at 3200 K for 4.5 ps, cooled it to 1400 K in 9 ps and then to 100 K, and relaxed it. r²SCAN at 500 eV (PAW, Γ point, dipole correction) then relaxed it for up to 12 steps, towards 0.12 eV/Å. Atoms tagged 0 stayed where the potentials put them, and those tagged 2 moved as one body. The undoped stacks' and crystalline oxides' values were calculated beforehand in the DFT code, with the same PAW files. A threshold shift is the vacuum step of a blank, which is the same stack with a layer of HfO₂, less this stack's.", "check_against_measurements": "This method missed its check: for six elements, differences between mean shifts were 0.32 V off, where 0.25 was allowed and predicting no change gives 0.44. That supports a large change's direction, and not its size. The other quantities are unchecked. No measured shift was compared for B. No measured shift was compared for Ga.", "limits": "There is no silicon channel, gate metal or fixed charge, and the layer was put at the interface by hand. The potentials have no explicit long-range electrostatics. PET-MAD's energies favour large dipoles more than r²SCAN's do, so it probably exaggerates differences between layers. The slab's free faces can set its gap. The melt's height is fixed by an assumed volume for each oxide, which the added thickness mostly repeats.", "note": "This is one small glass. Its step scatters from glass to glass by 0.6 to 1.2 V, depending on the layer, so only the mean of many is a prediction. A state's shares are as the DFT code divides it among the atoms, and another division would give other shares.", "zero_of_the_shifts": "The blank only adds HfO₂ to HfO₂, which should shift nothing, yet its vacuum step lies 0.26 ± 0.05 V from that of the stack with no layer, for an unknown cause. So the zero of these shifts is unsure by about that much, and those from the blank were mostly more negative than the measured ones.", "threshold_shift_of_all_cells_V": {"mean": 0.026, "standard_error": 0.08, "cells": 128, "mean_from_the_stack_with_no_layer": 0.29}, "r2SCAN": {"vacuum_step_hafnia_less_silica_eV": -2.04, "slab_gap_eV": 3.881, "highest_filled_state_shares": {"O": 0.96, "Si": 0.04, "Hf": 0.0, "B": 0.0, "Ga": 0.0}, "lowest_empty_state_shares": {"O": 0.41, "Si": 0.0, "Hf": 0.59, "B": 0.0, "Ga": 0.0}, "threshold_shift_V": 1.266, "largest_force_left_eV_per_angstrom": 0.103, "dopants": {"B": {"effective_coordination_number": 3.13, "oxygen_bond_angstrom": 1.389, "share_of_its_oxygens_on_Si": 0.27, "share_of_its_oxygens_on_Hf": 0.47}, "Ga": {"effective_coordination_number": 4.71, "oxygen_bond_angstrom": 1.924, "share_of_its_oxygens_on_Si": 0.11, "share_of_its_oxygens_on_Hf": 0.89}}, "Si_O_Si_bridges": 44, "oxygens_on_one_Si": 8, "O_O_bonds": 0}, "structure_from_the_learned_potentials": {"cell_angstrom": [10.5, 10.5, 29.0], "elements": "O O O O O O Si O O O O Si O Si O O O O O O Si Si O O O Si O O Si Si O O Si O O O Si Si O O O Si O Si O Si O O O O O Si Si Si O O Si Si O Si O Si O Si O O O Si O O O Si O O O Hf O O O Hf Hf Hf O O O Hf Hf O O O O O O O O O O O Hf O O Hf O Hf O Hf O O Hf Hf O O Hf O O Hf Hf Hf O O O O O Hf Hf Hf O O O O O O Hf O O O Hf Hf O O Hf Hf O O O B O O B Ga B B O Ga O O B B O O O O O O", "tags": "10001101011011010100010001101011110100110100101110011000110110110010001012112222121121221212222111111221211221212112211222212111121221121112221211111111111111111111", "positions_angstrom": [[1.393, 3.787, 14.12], [0.661, 9.747, 8.334], [6.392, 0.08, 6.069], [7.056, 6.276, 7.959], [2.812, 9.432, 15.501], [6.669, 4.765, 10.077], [3.548, 4.322, 8.581], [3.683, 0.002, 12.473], [1.014, 5.761, 5.711], [1.499, 9.871, 11.059], [5.241, 8.387, 12.957], [2.032, 4.522, 6.01], [2.793, 1.776, 15.33], [5.762, 8.53, 9.706], [0.21, 8.219, 6.216], [8.892, 2.29, 9.674], [8.786, 9.761, 7.059], [3.626, 5.36, 9.779], [6.623, 9.384, 8.483], [3.448, 2.837, 9.228], [7.683, 5.137, 8.89], [4.518, 6.962, 12.802], [4.848, 4.446, 7.612], [6.923, 8.059, 6.134], [3.56, 4.6, 5.358], [0.128, 5.74, 9.554], [5.528, 5.835, 12.236], [0.083, 6.417, 8.123], [1.452, 0.073, 9.592], [8.781, 2.547, 8.083], [6.689, 7.378, 10.475], [1.444, 1.234, 13.15], [2.073, 10.346, 12.528], [3.258, 7.095, 11.808], [0.452, 0.403, 5.956], [9.851, 3.304, 11.848], [10.4, 6.648, 6.512], [6.131, 1.59, 6.636], [0.498, 4.153, 9.737], [9.326, 4.275, 14.237], [1.228, 3.154, 5.561], [1.436, 2.184, 14.506], [7.602, 1.926, 7.196], [0.953, 1.858, 6.522], [1.422, 6.638, 10.132], [5.069, 4.354, 6.005], [8.988, 5.78, 9.818], [4.223, 7.834, 9.473], [6.283, 0.232, 13.063], [2.431, 1.623, 7.132], [10.278, 2.245, 7.576], [10.31, 2.801, 10.368], [5.181, 9.866, 12.308], [3.51, 1.493, 8.324], [5.62, 2.829, 5.685], [5.017, 1.381, 7.79], [0.298, 4.85, 14.693], [6.812, 5.915, 11.271], [8.871, 6.285, 6.026], [3.081, 6.813, 10.232], [0.823, 1.549, 10.03], [7.275, 6.494, 6.367], [8.093, 5.492, 12.206], [8.668, 4.049, 12.736], [2.263, 4.556, 7.622], [8.531, 4.134, 7.952], [5.531, 9.752, 10.733], [10.399, 9.663, 6.888], [6.222, 5.468, 5.612], [3.064, 0.186, 9.133], [0.347, 6.39, 14.185], [7.186, 9.444, 6.948], [4.367, 9.785, 17.245], [3.994, 10.141, 23.63], [3.952, 9.122, 19.778], [9.166, 7.922, 19.402], [9.23, 2.495, 21.628], [7.49, 7.701, 23.584], [7.496, 10.144, 23.632], [5.741, 3.742, 23.212], [5.862, 2.358, 19.472], [7.492, 1.084, 22.107], [9.222, 1.315, 17.891], [7.679, 2.017, 15.615], [3.991, 2.448, 23.579], [7.503, 7.835, 16.288], [3.996, 6.329, 22.106], [9.243, 10.465, 21.818], [6.701, 9.697, 16.608], [3.99, 4.892, 23.638], [9.233, 9.296, 17.811], [2.236, 2.488, 21.627], [0.496, 4.888, 23.642], [9.238, 7.742, 21.626], [5.745, 10.466, 21.815], [7.531, 3.794, 19.931], [2.648, 4.168, 18.456], [5.55, 4.094, 18.441], [2.124, 2.463, 19.44], [7.582, 6.531, 20.033], [0.378, 1.244, 19.991], [5.745, 8.994, 23.204], [5.739, 2.492, 21.624], [4.113, 5.54, 18.098], [7.491, 4.893, 23.642], [9.172, 2.67, 19.505], [4.701, 2.698, 14.245], [0.486, 2.446, 23.582], [9.24, 3.743, 23.216], [5.601, 8.103, 19.625], [5.744, 5.213, 21.822], [8.569, 6.742, 17.707], [7.493, 6.332, 22.112], [4.04, 6.54, 19.971], [0.478, 9.065, 19.709], [2.247, 8.991, 23.205], [0.497, 6.326, 22.109], [6.505, 1.878, 14.092], [2.346, 6.678, 17.986], [2.252, 7.738, 21.62], [7.485, 2.45, 23.585], [4.0, 7.699, 23.578], [9.244, 5.216, 21.83], [2.298, 8.081, 19.496], [3.993, 1.08, 22.104], [0.882, 5.249, 18.187], [0.293, 6.524, 19.716], [7.579, 1.251, 19.948], [4.421, 5.384, 16.21], [0.501, 7.697, 23.576], [7.429, 3.057, 12.844], [2.244, 5.21, 21.819], [9.244, 8.995, 23.21], [1.614, 9.131, 13.499], [8.976, 7.68, 15.024], [0.494, 10.138, 23.635], [7.352, 5.203, 18.506], [0.424, 0.014, 18.271], [3.998, 1.747, 19.927], [2.241, 10.462, 21.816], [0.492, 1.078, 22.109], [2.242, 3.742, 23.212], [0.404, 4.898, 16.317], [5.746, 7.741, 21.62], [4.03, 6.496, 14.253], [10.306, 7.466, 14.867], [0.173, 1.896, 15.483], [0.696, 8.321, 15.496], [4.901, 6.213, 15.262], [9.194, 2.556, 16.329], [5.45, 0.114, 16.817], [4.129, 1.833, 15.11], [8.776, 3.868, 17.713], [7.695, 0.022, 18.165], [5.094, 0.957, 15.684], [2.094, 9.326, 17.77], [3.1, 9.552, 16.831], [1.718, 8.943, 14.84], [5.872, 6.811, 18.045], [7.34, 9.088, 19.421], [1.767, 1.424, 17.881], [6.169, 6.768, 15.346], [0.4, 3.754, 19.464], [6.011, 0.964, 17.954]]}, "structure_after_r2SCAN": {"cell_angstrom": [10.5, 10.5, 29.0], "elements": "O O O O O O Si O O O O Si O Si O O O O O O Si Si O O O Si O O Si Si O O Si O O O Si Si O O O Si O Si O Si O O O O O Si Si Si O O Si Si O Si O Si O Si O O O Si O O O Si O O O Hf O O O Hf Hf Hf O O O Hf Hf O O O O O O O O O O O Hf O O Hf O Hf O Hf O O Hf Hf O O Hf O O Hf Hf Hf O O O O O Hf Hf Hf O O O O O O Hf O O O Hf Hf O O Hf Hf O O O B O O B Ga B B O Ga O O B B O O O O O O", "tags": "10001101011011010100010001101011110100110100101110011000110110110010001012112222121121221212222111111221211221212112211222212111121221121112221211111111111111111111", "positions_angstrom": [[1.27, 3.413, 14.219], [0.661, 9.747, 8.334], [6.392, 0.08, 6.069], [7.056, 6.276, 7.959], [2.549, 8.976, 15.523], [6.641, 4.716, 10.036], [3.548, 4.322, 8.581], [3.625, -0.241, 12.548], [1.014, 5.761, 5.711], [1.5, 9.744, 10.998], [5.241, 8.228, 13.074], [2.032, 4.522, 6.01], [2.6, 1.316, 15.406], [5.74, 8.49, 9.693], [0.21, 8.219, 6.216], [8.874, 2.243, 9.657], [8.786, 9.761, 7.059], [3.622, 5.356, 9.783], [6.623, 9.384, 8.483], [3.448, 2.837, 9.228], [7.683, 5.137, 8.89], [4.461, 6.835, 12.844], [4.848, 4.446, 7.612], [6.923, 8.059, 6.134], [3.56, 4.6, 5.358], [0.113, 5.722, 9.551], [5.454, 5.727, 12.217], [0.083, 6.417, 8.123], [1.454, 0.046, 9.585], [8.781, 2.547, 8.083], [6.631, 7.309, 10.474], [1.365, 0.977, 13.119], [2.014, 10.11, 12.508], [3.26, 7.098, 11.8], [0.452, 0.403, 5.956], [9.739, 3.184, 11.842], [10.4, 6.648, 6.512], [6.131, 1.59, 6.636], [0.452, 4.127, 9.775], [9.2, 4.115, 14.173], [1.228, 3.154, 5.561], [1.296, 1.8, 14.535], [7.602, 1.926, 7.196], [0.953, 1.858, 6.522], [1.409, 6.612, 10.139], [5.069, 4.354, 6.005], [8.974, 5.782, 9.819], [4.189, 7.824, 9.439], [6.244, 0.109, 13.092], [2.431, 1.623, 7.132], [10.278, 2.245, 7.576], [10.278, 2.746, 10.371], [5.148, 9.695, 12.376], [3.51, 1.493, 8.324], [5.62, 2.829, 5.685], [5.017, 1.381, 7.79], [0.159, 4.46, 14.784], [6.732, 5.839, 11.25], [8.871, 6.285, 6.026], [3.065, 6.805, 10.225], [0.813, 1.503, 10.058], [7.275, 6.494, 6.367], [8.002, 5.376, 12.18], [8.534, 3.913, 12.702], [2.263, 4.556, 7.622], [8.531, 4.134, 7.952], [5.5, 9.638, 10.797], [10.399, 9.663, 6.888], [6.222, 5.468, 5.612], [3.064, 0.186, 9.133], [0.42, 6.049, 14.51], [7.186, 9.444, 6.948], [4.083, 9.111, 17.271], [3.602, 9.092, 23.605], [3.598, 8.12, 19.758], [8.768, 6.969, 19.404], [8.838, 1.445, 21.604], [7.098, 6.652, 23.56], [7.104, 9.095, 23.608], [5.349, 2.693, 23.188], [5.48, 1.469, 19.442], [7.101, 0.034, 22.083], [8.908, 0.493, 17.805], [7.444, 1.934, 15.732], [3.6, 1.399, 23.555], [7.322, 7.161, 16.301], [3.604, 5.279, 22.082], [8.851, 9.415, 21.794], [6.394, 8.976, 16.561], [3.599, 3.842, 23.613], [8.79, 8.416, 17.779], [1.844, 1.439, 21.602], [0.104, 3.839, 23.618], [8.846, 6.693, 21.602], [5.353, 9.416, 21.79], [7.145, 2.791, 19.801], [2.252, 3.169, 18.399], [5.152, 3.171, 18.351], [1.774, 1.46, 19.394], [7.193, 5.519, 20.012], [0.014, 0.18, 19.941], [5.354, 7.944, 23.18], [5.347, 1.442, 21.6], [3.687, 4.602, 17.99], [7.099, 3.844, 23.617], [8.868, 1.713, 19.524], [4.527, 2.292, 14.46], [0.094, 1.397, 23.558], [8.848, 2.694, 23.192], [5.222, 7.077, 19.616], [5.353, 4.163, 21.798], [8.176, 5.887, 17.705], [7.101, 5.282, 22.088], [3.641, 5.522, 19.937], [0.086, 8.042, 19.584], [1.855, 7.941, 23.18], [0.105, 5.276, 22.085], [6.378, 1.745, 14.126], [1.885, 5.696, 18.042], [1.86, 6.688, 21.596], [7.094, 1.401, 23.56], [3.608, 6.65, 23.553], [8.852, 4.167, 21.805], [1.934, 7.104, 19.472], [3.601, 0.03, 22.08], [0.423, 4.221, 18.307], [-0.158, 5.508, 19.784], [7.234, 0.261, 19.918], [3.977, 4.876, 16.101], [0.11, 6.647, 23.552], [7.262, 2.951, 12.871], [1.853, 4.161, 21.795], [8.852, 7.946, 23.185], [1.472, 8.89, 13.437], [8.79, 7.063, 15.058], [0.102, 9.088, 23.611], [6.984, 4.29, 18.444], [0.061, -0.964, 18.166], [3.634, 0.77, 19.891], [1.849, 9.413, 21.792], [0.1, 0.029, 22.085], [1.85, 2.693, 23.188], [0.087, 4.229, 16.379], [5.354, 6.692, 21.596], [3.886, 6.26, 14.231], [10.143, 7.098, 14.946], [-0.042, 1.419, 15.378], [0.294, 8.242, 15.374], [4.619, 5.724, 15.256], [9.071, 1.912, 16.414], [5.158, -0.582, 16.753], [3.95, 1.302, 15.2], [8.81, 3.172, 17.925], [7.313, -0.836, 18.216], [4.848, 0.327, 15.668], [1.833, 8.428, 17.754], [2.822, 8.867, 16.86], [1.458, 8.686, 14.774], [5.468, 5.803, 18.08], [6.94, 8.111, 19.397], [1.329, 0.502, 17.79], [5.947, 6.085, 15.43], [0.124, 2.728, 19.688], [5.731, 0.226, 17.902]]}, "run_times": ["melt and quench of 2 cells with the learned potential PET-MAD, 64 runs (164 atoms): 2,203 to 5,410 s each on 4 vCPUs (AMD EPYC, Intel Xeon).", "r²SCAN relaxation, 128 runs (164 atoms): 99 to 746 s each on 16 vCPUs (AMD EPYC, Intel Xeon).", "HSE06 single point, 4 runs (164 atoms): 382 to 985 s each on 16 vCPUs (AMD EPYC, Intel Xeon)."]}